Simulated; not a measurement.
{"formula": "RuPSe", "space_group": "P2_1/c", "property": "point defect", "of": {"defect": "I on Se's site"}, "method": {"name": "HSE06 supercell at one k-point, with the atoms held where r²SCAN left them after a search in PBEsol, and corrected for its size", "program": "VASP 6.6.1, with our DFT code for the band gap and the permittivities, and pydefect 0.10.1 for the correction"}, "notes": ["Charges from +1 to −1 were calculated, in a supercell of 72 atoms whose images lie 11.2 Å apart. There, at one mean-value k-point, away from Γ, VASP relaxed eleven defect structures with PBEsol, and then, with r²SCAN, the best at each charge that the defect held. A relaxation stops, often at its first step in the second functional, once it is predicted to gain under 4 meV more in the first or 8 meV in the second, and that gain is counted. One that runs out of steps may have up to 50 meV left. The size correction (after Kumagai and Oba) uses a static permittivity of 26 to 27 by axis.", "Only the nearest neighbours are listed, so longer bonds may be left out."], "caution": "Some of these results are doubtful; see the notes after them.", "structure": {"cell": {"a": 5.937, "b": 5.948, "c": 6.016, "beta": 112.01}, "sites": [["Ru", "4e", 0.2355, 0.0098, 0.2102], ["P", "4e", 0.3553, 0.1282, 0.6203], ["Se", "4e", 0.1657, 0.6234, 0.308]], "relaxed_in": "r²SCAN", "starting_structure": "a calculated one from the Materials Project"}, "values": {"host_band_gap_eV": 0.82, "stable_charges": [1, 0, -1], "transition_levels": [{"charges": "+1/0", "above_valence_band_eV": 0.48, "below_conduction_band_eV": 0.34}, {"charges": "0/-1", "above_valence_band_eV": 0.61, "below_conduction_band_eV": 0.21}]}, "ground_state": {"method": "r²SCAN", "program": "our DFT code", "energy_above_hull_meV_per_atom": 157, "magnetic_order": "none"}, "notes_on_the_results": {"notes": ["VASP then ran HSE06 on three of the defect's structures and on the perfect cell, with the atoms held. Those are the states that were stable in r²SCAN or might become so, and the hybrid hasn't tested any other charge. The valence-band top is the perfect cell's highest level, moved by r²SCAN's step from its k-point to the true top, and the gap of 0.8 eV is HSE06's by our DFT code.", "As the Fermi level rises through the gap, the defect's charge goes from +1 to 0, then −1. (+1/0) lies 0.48 eV above the valence-band top and 0.34 eV below the conduction-band bottom. (0/−1) lies 0.61 eV above the valence-band top and 0.21 eV below the conduction-band bottom.", "Counting from the valence-band top, the study from r²SCAN's energies, in the same gap, has (+1/0) at 0.60 eV; (0/−1) at 0.73 eV.", "At a charge of +1, it has 3 Ru at 2.52 Å and 1 P at 2.57 Å, where Se had 1 P at 2.40 Å and 3 Ru at 2.44 Å. At a charge of 0, with one unpaired electron and 60% of the atoms' spin on two Ru, it has 3 Ru at 2.53 to 2.57 Å and 1 P at 2.56 Å, where Se had 1 P at 2.40 Å and 3 Ru at 2.44 Å. At a charge of −1, it has 3 Ru at 2.56 to 2.59 Å and 1 P at 2.57 Å, where Se had 1 P at 2.40 Å and 3 Ru at 2.44 Å.", "The charge 0 is stable by only 0.07 eV, which is within this method's error, so it may not be stable at all.", "The remaining notes are on the crystal's structure and ground state.", "The crystal lies 157 meV per atom above another structure of this formula, one from our own calculations in space group P2_1/c too but with its atoms arranged differently.", "In r²SCAN, a gap as narrow as this crystal's is often half the real one, or less."], "on_the_method": {"known_error": "Twenty donors' levels were 0.13 eV from measured ones on average, but the eight deeper than 0.1 eV were 0.3 off and the worst 1.2."}}, "run_times": {"this_property": ["Our DFT code, r²SCAN single point (12 atoms, 48 k-points): 6 s on 4 vCPUs (Intel Xeon 6975P-C).", "Our DFT code, HSE06 single point with band energies (12 atoms, 80 k-points, bands at 3 k-points): 2.1 min on 16 vCPUs (AMD EPYC).", "Our DFT code, HSE06 single point (12 atoms, 80 k-points): 64 s on 16 vCPUs (AMD EPYC).", "Our DFT code, r²SCAN single point with band energies (12 atoms, 96 k-points, bands at 4 k-points): 13 s on 4 vCPUs (AMD EPYC).", "Our DFT code, r²SCAN DFPT Γ-point phonons, permittivity and Born charges with their ground state (12 atoms, 120 k-points, further k-points of its own for the field's response): 1.9 min on 16 vCPUs (AMD EPYC).", "pydefect, finite-size charge corrections, 12 runs: 2 to 3 s each on 4 vCPUs, summing to 28 s.", "Its runs, timed or not, include those on the perfect crystal, and the semilocal search for the defect's structures."]}}